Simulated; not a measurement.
{"formula": "Gd2Ti2O5S2", "space_group": "I4/mmm", "property": "band gap", "method": {"name": "HSE06, without phonons or spin–orbit coupling", "program": "dft", "known_error": "In our tests on 150 semiconductors to which it gave 1 to 4 eV, HSE06 missed the measured gap by 0.3 eV on average, and was up to about 1 eV too narrow in ionic ones."}, "notes": ["Whether the gap is direct is judged in the zone of the magnetic cell, which is twice as large as the crystal's primitive cell and folds its bands.", "HSE06 with spin–orbit coupling isn't set up here for magnets.", "The remaining notes are on the crystal's structure and ground state.", "r²SCAN can choose the wrong magnetic order, or give one to a crystal that really has none."], "structure": {"cell": {"a": 3.795, "c": 23.057}, "sites": [["Gd", "4e", 0, 0, 0.3339], ["Ti", "4e", 0, 0, 0.0779], ["O", "2a", 0, 0, 0], ["O", "8g", 0, 0.5, 0.098], ["S", "4e", 0, 0, 0.2041]], "relaxed_in": "r²SCAN", "starting_structure": "a calculated one, made by putting other elements into a structure from the Materials Project or the Crystallography Open Database and relaxing it with the learned potential PET-OMat"}, "values": {"band_gap_eV": 1.98, "gap_type": "direct", "least_direct_gap_eV": 1.98, "band_gap_with_spin_orbit_eV": null}, "measured": ["Measured: band gap 1.88 eV (powder, diffuse reflectance edge).", "Measured: optical gap 2.1 eV."], "ground_state": {"method": "r²SCAN", "program": "dft", "energy_above_hull_meV_per_atom": 0, "band_gap_eV": 1.16, "magnetic_order": "antiferromagnetic"}, "run_times": {"this_property": ["HSE06 single point with band energies (22 atoms, 36 k-points, bands at 4 k-points, spin-polarised): 1.7 min on 16 vCPUs (AMD EPYC)."]}}